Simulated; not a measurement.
{"formula": "CsRb2KBr4", "space_group": "P2/m", "property": "relaxed structure and formation energy", "method": {"name": "r²SCAN+rVV10", "program": "dft"}, "notes": ["A learned potential took the relaxation's first steps, and DFT finished it. No distortion of lower symmetry was looked for, except any that an order of spins or orbitals brings, so the crystal may be unstable against one.", "The hull is built from a list of measured and predicted phases of these elements, in the same method. Most of those were relaxed by a learned potential and then loosely by DFT, which in a few left the potential's cell as it was.", "A label such as Rb1 counts that element's sites, in the structure's order.", "The formation energy is relative to bcc Cs, bcc Rb, bcc K and solid Br₂.", "Our list of phases has no other structure of this formula, so none was compared.", "The gap of a halide in r²SCAN+rVV10 is typically 25 to 35% too narrow, by our tests."], "structure": {"cell": {"a": 8.413, "b": 4.856, "c": 8.457, "beta": 109.36}, "sites": [["Cs", "1a", 0, 0, 0], ["Rb", "1e", 0.5, 0.5, 0], ["Rb", "1g", 0.5, 0, 0.5], ["K", "1f", 0, 0.5, 0.5], ["Br", "2m", 0.247, 0, 0.7367], ["Br", "2n", 0.2564, 0.5, 0.2655]], "relaxed_in": "r²SCAN+rVV10", "before_relaxation": {"source": "a calculated one from the Alexandria database", "space_group": "P2/m", "cell": {"a": 8.607, "b": 4.976, "c": 8.615, "beta": 109.35}, "sites": [["Cs", "1a", 0, 0, 0], ["Rb", "1e", 0.5, 0.5, 0], ["Rb", "1g", 0.5, 0, 0.5], ["K", "1f", 0, 0.5, 0.5], ["Br", "2m", 0.2467, 0, 0.7383], ["Br", "2n", 0.2558, 0.5, 0.2637]]}}, "values": {"formation_energy_eV_per_atom": -1.976, "energy_above_hull_meV_per_atom": 26, "cohesive_energy_eV_per_atom": 3.14, "band_gap_eV": 4.8, "gap_is_direct": true, "least_direct_gap_eV": 4.8, "density_g_per_cm3": 3.38, "volume_Å3_per_atom": 40.74, "magnetic_order": "none", "dimensions_of_bonding": 3, "is_polar": false, "nearest_neighbours_Å": {"Rb–Br": 3.37, "K–Br": 3.38, "Cs–Br": 3.51}, "neighbours": {"Cs": "6 Br (2 at 3.51 and 4 at 3.52 Å) [CsBr₆ octahedron]", "Rb1": "6 Br (4 at 3.50 and 2 at 3.51 Å) [RbBr₆ octahedron]", "Rb2": "6 Br at 3.37 Å [RbBr₆ octahedron]", "K": "6 Br (2 at 3.38 and 4 at 3.39 Å) [KBr₆ octahedron]", "Br1": "3 Rb (1 at 3.37 and 2 at 3.50 Å), 2 K at 3.39 Å and 1 Cs at 3.51 Å", "Br2": "3 Rb (2 at 3.37 and 1 at 3.51 Å), 1 K at 3.38 Å and 2 Cs at 3.52 Å"}, "lowest_mixture_of_other_formulas": [{"formula": "RbBr", "space_group": "Pm-3m", "share_of_atoms": 0.5, "formation_energy_eV_per_atom": -1.985, "structure_is_from": "the Materials Project"}, {"formula": "CsBr", "space_group": "Pm-3m", "share_of_atoms": 0.25, "formation_energy_eV_per_atom": -2.06, "structure_is_from": "the Materials Project"}, {"formula": "KBr", "space_group": "Fm-3m", "share_of_atoms": 0.25, "formation_energy_eV_per_atom": -1.979, "structure_is_from": "the Materials Project"}], "energy_above_that_mixture_meV_per_atom": 26}, "notes_on_the_results": {"notes": ["The RbBr in the mixture lies 3 meV per atom below its usual form, which is in space group Fm-3m (COD 9009737).", "No moments survive from a start with parallel spins.", "The band gap is direct, at Γ."], "on_the_method": {"known_error": "On compounds with a large volume per atom in our tests, it missed measured formation enthalpies by 0.06 eV per atom and volumes by 1.7% on average. Its competing phases and elements may have used any of our builds. Put on one zero, their energies agreed within 0.13 meV per atom in nine of ten, but about one magnetic run in fifty ended in another state."}}, "run_times": {"relaxation_and_ground_state": ["The learned potential PET-MAD, first guess at the structure, which DFT may not use (8 atoms): 13 s on 4 vCPUs (AMD EPYC).", "r²SCAN+rVV10 single point (8 atoms, 32 k-points, spin-polarised): 12 s on 4 vCPUs (Intel Xeon).", "r²SCAN+rVV10 relaxation, 2 runs (8 atoms): 4 s (32 k-points, 5 steps) and 13 s (120 k-points, 2 steps) on 16 vCPUs.", "r²SCAN+rVV10 single point with band energies (8 atoms, 32 k-points, bands at 68 k-points): 10 s on 16 vCPUs (Intel Xeon).", "r²SCAN+rVV10 single point with band energies (8 atoms, 32 k-points, bands at 5 k-points): 8 s on 4 vCPUs (Intel Xeon).", "Together these used 9.4 vCPU-minutes."]}}